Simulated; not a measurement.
{"formula": "Ca4Zn3FeSi8O24", "space_group": "P1", "property": "Bader charges", "method": {"name": "r²SCAN+U (U = 2.5 eV on Fe), with Bader's analysis of the density", "program": "our DFT code", "known_error": "In our tests on over 100 crystals, our DFT code's and VASP's mean charges of an element differed by 0.01 e in the median, and by about 0.3 e at most, in perchlorates, where our DFT code's match a calculation with all the electrons."}, "notes": ["Sites are numbered by element in the order of the structure's list, and are given only where an element's atoms differ by 0.05 e or more.", "A Bader charge is not an oxidation state: in a salt it's usually smaller, and in an alloy it also counts how the atoms share the space.", "Our own script averages the atoms' charges, and gives any maximum of the density on a bond between two like atoms of a non-metal or metalloid to those atoms.", "The remaining notes are on the crystal's structure and ground state.", "In our tests on oxides, the gap in r²SCAN with a U missed measured ones by 0.5 eV on average, and was about as often too wide as too narrow.", "r²SCAN+U can choose the wrong magnetic order, or give one to a crystal that really has none."], "caution": "The crystal's structure or ground state is in some doubt; see the notes after the results.", "values": {"mean_charges_e": {"Ca": 1.64, "Zn": 1.43, "Fe": 1.52, "Si": 3.32, "O": -1.62}, "charges_of_unlike_sites_e": {"O1": -1.56, "O2": -1.59, "O3": -1.61, "O4": -1.56, "O5": -1.58, "O6": -1.7, "O7": -1.7, "O8": -1.59, "O9": -1.59, "O10": -1.7, "O11": -1.7, "O12": -1.56, "O13": -1.58, "O14": -1.59, "O15": -1.59, "O16": -1.58, "O17": -1.56, "O18": -1.7, "O19": -1.7, "O20": -1.6, "O21": -1.59, "O22": -1.7, "O23": -1.7, "O24": -1.58}, "mean_basin_volumes_Å3": {"Ca": 11.7, "Zn": 8.5, "Fe": 9.2, "Si": 2.8, "O": 14.3}}, "structure": {"cell": {"a": 5.259, "b": 6.633, "c": 13.322, "alpha": 90.73, "beta": 101.26, "gamma": 101.46}, "sites": [["Ca", "1a", 0, 0, 0], ["Ca", "1a", 0.2006, 0.3996, 0.7031], ["Ca", "1a", 0.4941, 0.9955, 0.5009], ["Ca", "1a", 0.7018, 0.3973, 0.2007], ["Zn", "1a", 0.3048, 0.6044, 0.3038], ["Zn", "1a", 0.3976, 0.7935, 0.8988], ["Zn", "1a", 0.8031, 0.6051, 0.805], ["Fe", "1a", 0.8966, 0.7908, 0.3976], ["Si", "1a", 0.0606, 0.5061, 0.0413], ["Si", "1a", 0.1408, 0.8932, 0.6638], ["Si", "1a", 0.2369, 0.0778, 0.253], ["Si", "1a", 0.4682, 0.3206, 0.9486], ["Si", "1a", 0.5563, 0.5037, 0.542], ["Si", "1a", 0.6427, 0.8913, 0.1602], ["Si", "1a", 0.7328, 0.0788, 0.7553], ["Si", "1a", 0.9653, 0.3185, 0.4494], ["O", "1a", 0.0599, 0.6726, 0.9549], ["O", "1a", 0.0819, 0.5867, 0.1563], ["O", "1a", 0.1188, 0.81, 0.5495], ["O", "1a", 0.1417, 0.727, 0.7505], ["O", "1a", 0.2395, 0.9053, 0.3361], ["O", "1a", 0.2685, 0.3285, 0.5182], ["O", "1a", 0.2917, 0.3689, 0.0359], ["O", "1a", 0.3346, 0.0903, 0.9076], ["O", "1a", 0.3678, 0.3087, 0.2941], ["O", "1a", 0.4137, 0.0308, 0.1657], ["O", "1a", 0.428, 0.0693, 0.6876], ["O", "1a", 0.4706, 0.4941, 0.8657], ["O", "1a", 0.5507, 0.6682, 0.455], ["O", "1a", 0.5817, 0.5851, 0.6571], ["O", "1a", 0.6207, 0.8114, 0.0453], ["O", "1a", 0.6402, 0.723, 0.2456], ["O", "1a", 0.7305, 0.9043, 0.8378], ["O", "1a", 0.7727, 0.3306, 0.017], ["O", "1a", 0.7862, 0.3658, 0.5355], ["O", "1a", 0.8362, 0.0867, 0.4092], ["O", "1a", 0.8675, 0.3089, 0.7967], ["O", "1a", 0.9093, 0.0305, 0.6682], ["O", "1a", 0.9312, 0.066, 0.1854], ["O", "1a", 0.9673, 0.4909, 0.3655]], "relaxed_in": "r²SCAN+U (U = 2.5 eV on Fe)", "starting_structure": "a calculated one from the Materials Project"}, "ground_state": {"method": "r²SCAN+U", "program": "our DFT code", "energy_above_hull_meV_per_atom": 8, "magnetic_order": "ferromagnetic", "kind_of_order_is_decided_in_this_method": false}, "notes_on_the_results": {"notes": ["The remaining notes are on the crystal's structure and ground state.", "The magnetic order is undecided, since the lowest states are too close to rank with confidence."]}, "run_times": {"this_property": ["Our DFT code, r²SCAN+U single point with Bader charges (40 atoms, 96 k-points, spin-polarised): 4.4 min on 16 vCPUs (AMD EPYC)."]}}